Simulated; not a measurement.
{"formula": "BaSr4S5", "space_group": "Immm", "property": "band gap under pressure", "method": {"name": "r²SCAN+rVV10, from cells of slightly less and more volume with the shape and atoms relaxed, at 0 K", "program": "dft", "known_error": "In our tests of r²SCAN on nine mostly stiff crystals without moments, the gap's dE/d ln V was on average 1.0 eV from the measured one and its dE/dP 7 meV per GPa, though a soft crystal's error per GPa can be many times that."}, "notes": ["The remaining notes are on the crystal's structure and ground state.", "The gap in r²SCAN+rVV10 is typically 20 to 30% too narrow, by our tests."], "values": {"gap_slope_with_pressure_meV_per_GPa": -38.8, "gap_slope_with_log_volume_eV": 2.03, "least_direct_gap_slope_with_log_volume_eV": 2.15, "hydrostatic_bulk_modulus_GPa": 52.4}, "structure": {"cell": {"a": 4.301, "b": 6.108, "c": 21.57}, "sites": [["Ba", "2a", 0, 0, 0], ["Sr", "4i", 0, 0, 0.2023], ["Sr", "4i", 0, 0, 0.3983], ["S", "2d", 0.5, 0, 0.5], ["S", "4j", 0.5, 0, 0.106], ["S", "4j", 0.5, 0, 0.3007]], "relaxed_in": "r²SCAN+rVV10", "starting_structure": "a calculated one from the Alexandria database"}, "ground_state": {"method": "r²SCAN+rVV10", "program": "dft", "energy_above_hull_meV_per_atom": 14, "band_gap_eV": 2.73, "magnetic_order": "none"}, "notes_on_the_results": {"notes": ["With 2% less and more volume (steps of 0.02 in ln V), and the shape and atoms relaxed, the pressure changes by +1.09 and −1.00 GPa, which is a bulk modulus of 52.4 GPa. Each 1% of volume changes a by 0.33%, b by 0.34% and c by 0.33%.", "The r²SCAN+rVV10 gap changes by −42 meV when squeezed and by +39 meV when stretched, so dE/d ln V is 2.03 eV and dE/dP is −38.8 meV per GPa.", "The least direct gap changes by −47 meV when squeezed and by +39 meV when stretched, so its dE/d ln V is 2.15 eV and its dE/dP is −41.1 meV per GPa."]}, "run_times": {"this_property": ["r²SCAN+rVV10 relaxation in a fixed cell, 6 runs (10 atoms, 200 k-points): from 8 s (1 step) to 18 s (3 steps) on 16 vCPUs (AMD EPYC), summing to 68 s.", "r²SCAN+rVV10 single point with band energies, 3 runs (10 atoms, 36 k-points, bands at 32 k-points): 10 to 11 s each on 4 vCPUs (AMD EPYC), summing to 32 s.", "Together these used 20 vCPU-minutes."]}}